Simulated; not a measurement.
{"formula": "La12ScMg3", "space_group": "P4/mmm", "property": "magnetic ground state among collinear orders", "method": {"name": "r²SCAN", "program": "dft", "known_error": "On metals with no moment on V to Ni or in an f shell in our tests, it told rightly whether a magnet has a net moment or is an antiferromagnet in 4 of 7, gave moments to 7 of 18 that have no magnetic order, and made weak magnets' moments several times too large. Its competing phases and elements may have used any of our builds. Put on one zero, their energies agreed within 0.13 meV per atom in nine of ten, but about one magnetic run in fifty ended in another state."}, "notes": ["The moments are spins alone, and a site's is that within a sphere whose radius is about 0.4 of its atom's shortest bond.", "A label such as La2 counts that element's sites, in the structure's order.", "r²SCAN can give a metal moments that are too large, or that the real one lacks, and can choose the wrong order."], "caution": "Some of these results are doubtful; see the notes after them.", "structure": {"cell": {"a": 5.161, "c": 20.647}, "sites": [["La", "1a", 0, 0, 0], ["La", "1b", 0, 0, 0.5], ["La", "2g", 0, 0, 0.2521], ["La", "4i", 0, 0.5, 0.125], ["La", "4i", 0, 0.5, 0.3757], ["Sc", "1c", 0.5, 0.5, 0], ["Mg", "1d", 0.5, 0.5, 0.5], ["Mg", "2h", 0.5, 0.5, 0.2515]], "relaxed_in": "r²SCAN", "starting_structure": "a calculated one from the Alexandria database"}, "values": {"magnetic_order": "antiferromagnetic", "kind_of_order_is_decided_in_this_method": true, "net_moment_μB_per_formula_unit": 0.0, "site_moments_μB": {"La2": [0.26, -0.26], "La3": [0.13, -0.13]}, "list_of_orders": [{"order": "the ground state's order (spins opposed in all of the La2–La2 pairs at 5.13 Å, all of the La2–La3 pairs at 5.15 Å and all of the La3–La3 pairs at 10.29 Å)", "energy_meV_per_magnetic_atom": -36}, {"order": "spins opposed in none of the La2–La2 pairs at 5.13 Å, all of the La2–La3 pairs at 5.15 Å and all of the La3–La3 pairs at 10.29 Å", "energy_meV_per_magnetic_atom": -4.2}, {"order": "parallel spins on La2 with La3 opposed", "energy_meV_per_magnetic_atom": 0}]}, "ground_state": {"method": "r²SCAN", "program": "dft", "energy_above_hull_meV_per_atom": 39}, "notes_on_the_results": {"notes": ["By their coarse meshes of k-points, the list's energies can be several meV off.", "Spins are opposed in all of the La2–La3 pairs at 5.12 Å and in all of the La2–La2 pairs at 5.16 Å.", "This is the lowest state found from seven collinear starts. The list's distances and energies, per magnetic atom, are from rougher runs with fewer k-points, on the structure relaxed from parallel spins. With the two compared states relaxed and with the full k-points, this state lies 40 meV per magnetic atom below the state with weak moments. The list leaves out the state without moments, which lies at +0.1. The atoms that count as magnetic here are 1/4 of the La."]}}